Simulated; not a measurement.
{"formula": "BaAs", "space_group": "P-62m", "property": "Pockels effect", "method": {"name": "r²SCAN perturbation theory for χ⁽²⁾, the Raman tensors and the Born charges, and r²SCAN+rVV10 finite displacements for the vibrations at Γ, in a clamped cell at 0 K and at low optical frequency", "program": "The DFT code, with our own scripts for combining those by Veithen, Gonze and Ghosez's formula", "known_error": "The error of these figures isn't known, since our tests against measurement counted no such run."}, "caution": "Some of these results are doubtful; see the notes after them.", "structure": {"cell": {"a": 8.707, "c": 6.535}, "sites": [["Ba", "3f", 0.3066, 0, 0], ["Ba", "3g", 0.6424, 0, 0.5], ["As", "2e", 0, 0, 0.3108], ["As", "4h", "1/3", "2/3", 0.1951]], "relaxed_in": "r²SCAN+rVV10", "starting_structure": "a calculated one, made by putting other elements into a structure from the Materials Project or the Crystallography Open Database and relaxing it with the learned potential PET-OMat"}, "values": {"largest_r_pm_per_V": null, "largest_n3r_pm_per_V": null, "largest_n3r_over_the_permittivity_along_the_field_pm_per_V": null}, "ground_state": {"method": "r²SCAN+rVV10", "program": "dft", "energy_above_hull_meV_per_atom": 1, "magnetic_order": "none"}, "notes_on_the_results": {"notes": ["This run failed a check, so its figures are only in these notes, as calculated, and aren't given as values. In r²SCAN+rVV10 the least direct gap is only 0.68 eV, under our limit of 0.7 eV, below which a response of third order depends strongly on the gap, and may not be converged.", "The electrons' response keeps r²SCAN's own gap, which is about 0.6 eV on its k-mesh, though a mesh can miss the band edges. The cell is clamped, as above its acoustic resonances, so the part that a piezoelectric strain adds is left out.", "r in pm/V, with its electrons' and its ions' parts in brackets, and x along a and z along c: r₁₁ = −0.24 (+0.04, −0.28), and symmetry gives the rest.", "The largest coefficient for any polarisation of the light and direction of the field is 0.24 pm/V, for light polarised along a and a field along a. The clamped permittivity along that field is 10.6.", "Of that coefficient, taken as positive, the electrons give −0.04 pm/V and the ions +0.28. The ions' largest parts come from the vibrations at 80 cm⁻¹ (+0.46 pm/V, with its kinetic energy 93% on Ba) and 133 cm⁻¹ (−0.25 pm/V, with 71% on As and 29% on Ba).", "The electrons' refractive index n at low frequency is 2.543 for light polarised across c and 2.994 along it. A field E changes the refractive index n by −n³rE/2.", "The product n³r reaches 3.96 pm/V, for about the same light and field as r.", "The ratio of n³r to the clamped permittivity along the field reaches 0.37 pm/V, for about the same light and field as r.", "The remaining notes are on the crystal's structure and ground state.", "At its size, the gap in r²SCAN+rVV10 is typically 20 to 40% too narrow, by our tests, and can be under half the real one."]}, "run_times": {"this_property": ["r²SCAN DFPT Raman tensors and χ⁽²⁾ with their ground state (12 atoms, 36 k-points, 175-point k-mesh for the density and further k-points of its own for the field's response): 10 min on 16 vCPUs (AMD EPYC).", "r²SCAN+rVV10 finite-difference Γ-point phonons with their ground state (12 atoms, 150 k-points): 2.2 min on 16 vCPUs (AMD EPYC).", "r²SCAN DFPT permittivity and Born charges with their ground state (12 atoms, 150 k-points, further k-points of its own for the field's response): 77 s on 16 vCPUs (AMD EPYC).", "Together these used 3.6 vCPU-hours."]}}